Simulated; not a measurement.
{"formula": "Mg2HgCdSe4", "space_group": "I-42m", "property": "surface energy and band edges", "of": {"face": "(0 0 1)", "terminations": ["Cd (out of HgCd), with 2 Se at 1.57 Å beneath it as cut", "Hg (out of HgCd), with 2 Se at 1.57 Å beneath it as cut"]}, "method": {"name": "r²SCAN+rVV10 on a slab, with HSE06 for the band edges that are marked so", "program": "dft", "known_error": "In our tests on ten faces, ionisation energies were on average 0.4 eV off in HSE06 and 0.8 in r²SCAN, and up to 1.1 and 1.7 too low (MgO), and seven faces' affinities 0.3 and 0.4 eV off on average, and up to 0.9 and 1.2; the surface energy is untested."}, "notes": ["The cut shares one plane's atoms unevenly between the two sides, and a face that ends in a whole plane can have very different values.", "The cut breaks 5.5 Cd–Se (2.64 Å) and 5.5 Hg–Se (2.67 Å) bonds per nm², for the two new faces together.", "The slab's two sides differ, so its energy and stress are their means, and any pair of numbers is in the order of the terminations.", "The slab is bare and stoichiometric. A learned potential (PET-OMat) chose its cut and starting positions, from which r²SCAN+rVV10 relaxed it, with its middle held. A reconstruction may have been missed.", "The remaining notes are on the crystal's structure and ground state.", "The gap in r²SCAN+rVV10 is typically 20 to 30% too narrow, by our tests.", "With spin–orbit coupling a gap in r²SCAN+rVV10 is usually too narrow, so it needn't be nearer the real one than the gap without."], "caution": "Some of these results are doubtful; see the notes after them.", "values": {"mean_surface_energy_J_per_m2": 0.46, "ionisation_energy_eV": [5.98, 6.08], "electron_affinity_eV": [4.48, 4.58], "ionisation_energy_hse06_eV": [6.25, 6.35], "electron_affinity_hse06_eV": [4.27, 4.37], "mean_tensile_surface_stress_averaged_over_directions_N_per_m": 0.0, "outer_atoms_move_out_from_slab_middle_A": [{"Cd": -1.34}, {"Hg": -1.32}]}, "structure": {"cell": {"a": 6.047, "c": 11.946}, "sites": [["Mg", "4d", 0, 0.5, 0.25], ["Hg", "2a", 0, 0, 0], ["Cd", "2b", 0, 0, 0.5], ["Se", "8i", 0.2481, 0.2481, 0.3686]], "relaxed_in": "r²SCAN+rVV10", "starting_structure": "a calculated one from the Alexandria database", "slab": {"atoms": 32, "thickness_A": 23.9, "surface_cell": {"a": 6.05, "b": 6.05, "gamma": 90.0}}}, "ground_state": {"method": "r²SCAN+rVV10", "program": "dft", "energy_above_hull_meV_per_atom": 26, "magnetic_order": "none"}, "notes_on_the_results": {"notes": ["Relaxing moves Cd atoms by up to 1.3 Å, so the values are of a face that has rearranged, and may no longer end as it was cut.", "The values leave out spin–orbit coupling, which takes the crystal's gap from 1.50 to 1.39 eV, and can move both band edges."]}, "run_times": {"this_property": ["The learned potential PET-OMat, first guess at the structure, which DFT may not use (8 atoms): 10 s on 4 vCPUs (AMD EPYC).", "The learned potential PET-OMat, screening and relaxations of candidate slabs, 3 runs (at most 128 atoms): from 32 s (1 face) to 3.4 min (13 faces) on 16 vCPUs (Intel Xeon), summing to 5.1 min.", "r²SCAN+rVV10 single point, 15 runs: from 21 s (32 atoms, 16 k-points, cell with vacuum) to 4.9 min (64 atoms, 40 k-points, cell with vacuum) on 16 vCPUs (AMD EPYC), summing to 23 min.", "r²SCAN+rVV10 single point, 8 runs: from 5 s (8 atoms, 54 k-points) to 80 s (16 atoms, 84 k-points) on 4 vCPUs, summing to 4.5 min.", "r²SCAN+rVV10 relaxation in a fixed cell, 8 runs (cell with vacuum): from 21 s (24 atoms, 9 k-points, 4 steps) to 3.0 min (64 atoms, 6 k-points, 9 steps) on 16 vCPUs (AMD EPYC), summing to 9.6 min.", "r²SCAN+rVV10 single point with band energies, 4 runs (cell with vacuum): from 33 s (32 atoms, 16 k-points, bands at 13 k-points) to 4.1 min (64 atoms, 12 k-points, bands at 17 k-points) on 16 vCPUs (AMD EPYC), summing to 9.2 min.", "r²SCAN+rVV10 single point with band energies, 2 runs (8 atoms, bands at 1 k-point): 8 s (32 k-points) and 12 s (75 k-points) on 4 vCPUs (AMD EPYC).", "HSE06 single point with band energies (8 atoms, 75 k-points, bands at 1 k-point): 57 s on 16 vCPUs (Intel Xeon).", "HSE06 single point, 2 runs (24 atoms, 4 k-points, cell with vacuum): 4.8 to 9.7 min each on 16 vCPUs (AMD EPYC).", "HSE06 single point, 2 runs (48 atoms, 6 k-points, cell with vacuum): 33 to 36 min each on 32 vCPUs (AMD EPYC).", "Together these used 54 vCPU-hours.", "These runs were for 4 cuts of its faces together."]}}